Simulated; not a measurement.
{"formula": "MgV4O10", "space_group": "Pm", "property": "refractive index and optical absorption", "method": {"name": "r²SCAN+U by independent particles, moved to HSE06's gap, without excitons, local fields, phonons or spin–orbit coupling", "program": "dft", "known_error": "We have no test on magnets, and in our tests on 54 other crystals with direct gaps over 1.2 eV, it missed the refractive index measured below the gap by 3% on average."}, "notes": ["The onsets share the error of HSE06's gap. In our tests on seven magnetic oxides of Ti or V, HSE06's gap was 0.9 to 2.2 eV wider than the measured one.", "The remaining notes are on the crystal's structure and ground state.", "r²SCAN+U can choose the wrong magnetic order, or give one to a crystal that really has none.", "A U can give moments to a compound with one d electron that really has none, as it does the metal SrVO₃, and VO₂, whose ions really pair."], "caution": "Some of these results are doubtful; see the notes after them.", "structure": {"cell": {"a": 6.23, "b": 3.655, "c": 7.744, "beta": 91.2}, "sites": [["Mg", "1a", 0, 0, 0], ["V", "1a", 0.1381, 0, 0.3646], ["V", "1a", 0.5628, 0, 0.1705], ["V", "1b", 0.0876, 0.5, 0.6712], ["V", "1b", 0.5373, 0.5, 0.5089], ["O", "1a", 0.0879, 0, 0.6105], ["O", "1a", 0.2874, 0, 0.1353], ["O", "1a", 0.4917, 0, 0.4409], ["O", "1a", 0.6699, 0, 0.9809], ["O", "1a", 0.9048, 0, 0.2538], ["O", "1b", 0.0352, 0.5, 0.8873], ["O", "1b", 0.196, 0.5, 0.4131], ["O", "1b", 0.3989, 0.5, 0.694], ["O", "1b", 0.5856, 0.5, 0.2411], ["O", "1b", 0.7898, 0.5, 0.5773]], "relaxed_in": "r²SCAN+U (U = 1 eV on V)", "starting_structure": "a calculated one from the Materials Project"}, "values": {"refractive_index_at_long_wavelengths": 2.26, "electronic_permittivity": 5.12, "refractive_index_at_589_nm": 2.41, "refractive_index_at_589_nm_by_polarisation": {"at 21° from c": 2.29, "at 3° from b": 2.35, "at 19° from a": 2.59}, "birefringence_at_long_wavelengths": 0.195, "birefringence_at_589_nm": 0.299, "abbe_number": null, "onset_of_direct_absorption_at_1_per_μm_eV": 2.6, "onset_above_band_gap_eV": 0.06, "onset_of_direct_absorption_at_10_per_μm_eV": 2.81, "direct_absorption_at_589_nm_per_μm": 0, "efficiency_of_an_ideal_solar_cell_0.5_μm_thick_by_direct_absorption_percent": 10.4}, "ground_state": {"method": "r²SCAN+U", "program": "dft", "energy_above_hull_meV_per_atom": 60, "magnetic_order": "antiferromagnetic"}, "notes_on_the_results": {"notes": ["Every transition is moved up by 1.42 eV, which makes the least direct gap 2.57 eV, as in HSE06. The band gap in HSE06 is 2.54 eV, and without phonons nothing is absorbed between the two.", "The transition across r²SCAN+U's least direct gap is weak: its Kane energy 2|p|²/m is 0.02 eV, as a mean over polarisations. The first transition at that point whose mean Kane energy is 1 eV or more lies 2.66 eV higher.", "Some polarisation reaches 1 per μm at 2.57 eV, and at 2.77 eV all of them do, a spread of 0.21 eV. The first polarisation lies at 16° from a and the last at 24° from c, 71° apart.", "Up to 10 eV, the mean ε₂, smoothed by 0.1 eV, has peaks of 2.2 at 3.3 eV, 6.4 at 5.4 eV and 5.9 at 8.6 eV.", "The mean index rises by 0.2328 from 656 to 486 nm, for an Abbe number of 6.1, which doesn't count, since the crystal absorbs at or near those wavelengths.", "Sunlight (AM1.5G) offers 5.7 mA/cm² above the band gap of 2.54 eV, of which a film 500 nm thick on a mirror, with no reflection at its front, absorbs 5.1. With only the radiative loss of a perfect absorber with that gap, a film's efficiency would be 10.4%. That is as uncertain as the absorption near the edge.", "The shift exceeds the gap that it corrects, so the strength of the absorption near the edge is uncertain. Where that absorption is strong, the index is uncertain too, even at long wavelengths. In a magnet one shift for all transitions is crude, and those within an ion's own shell, which colour many such crystals, are missing.", "The remaining notes are on the crystal's structure and ground state.", "Another structure of this formula, one from the Materials Project in space group P-1, lies 40 meV per atom below the crystal."]}, "run_times": {"this_property": ["HSE06 single point with band energies (30 atoms, 24 k-points, bands at 5 k-points, spin-polarised): 1.8 min on 16 vCPUs (AMD EPYC).", "r²SCAN+U single point with independent-particle optics (30 atoms, 108 k-points, 243 bands, k·p interpolation between the k-points, spin-polarised): 3.9 min on 16 vCPUs (AMD EPYC).", "r²SCAN+U single point with independent-particle optics (30 atoms, 108 k-points, 1 k-point for the optics, 78 empty bands, spin-polarised): 2.1 min on 16 vCPUs (AMD EPYC).", "Together these used 2.1 vCPU-hours."]}}